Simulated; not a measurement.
{"formula": "Mg2Rh3Bi", "space_group": "P-3m1", "property": "orbital make-up of the electronic states", "method": {"name": "r²SCAN, with Löwdin's projections of the states", "program": "our DFT code", "known_error": "In our tests on 61 crystals, our DFT code and VASP agreed within 0.05 eV on a centre and 1 point on a share nine times in ten, but another choice of orbitals often changes a share by 10 to 60% of itself, and typically moves a centre by 0.1 eV, or by 0.3 for an early metal's d and 0.7 for a metal's p."}, "notes": ["Our DFT code projects the states on free atoms' orbitals, made orthogonal by Löwdin's method, and our own script averages over energy, so counts and shares are approximate.", "A shell's centre is the mean energy of the middle 80% of its filled states, over all its element's atoms, and its marks are the means around their 10% and 90% points. Its count includes its share of the bonds, so a formally empty shell has one too.", "Energies are from the Fermi level, and states are counted down to −12 eV, or −17 for Bi 6s and Bi 6p. A shell may have gaps between its marks, so its centre is a mean and needn't be a level. Weight in a distant band can pull a mark far out, and the centre too.", "Densities of states are of both spins, and are converged to about 5%, except beside narrow peaks and in dips. Those at the Fermi level are averaged over about 0.1 eV, so beside a steep edge they take in its tail.", "The rest of the states lies in shells that aren't named, such as most elements' outer s, or in no orbital, as between the atoms. Most metals' empty p shells aren't projected on, so their neighbours' counts and shares take in part of that weight.", "These states are calculated without spin–orbit coupling, which would split Bi 6p."], "values": {"filled_shells": {"Rh 4d": {"electrons_per_atom": 8.7, "centre_eV": -2.65, "lower_mark_eV": -4.5, "upper_mark_eV": -1.4}, "Bi 6s": {"electrons_per_atom": 1.6, "centre_eV": -12.51, "lower_mark_eV": -13.0, "upper_mark_eV": -7.6}, "Bi 6p": {"electrons_per_atom": 3.4, "centre_eV": -4.93, "lower_mark_eV": -6.6, "upper_mark_eV": -1.8}}, "states_at_the_fermi_level_per_eV_per_atom": 0.39, "mean_states_per_eV_per_atom_in_ranges_from_the_fermi_level": {"−1.5 to 0 eV": 0.38, "−0.3 to 0 eV": 0.24, "0 to 0.3 eV": 0.7, "0 to 1.5 eV": 0.44}, "shares_at_the_fermi_level_percent": {"Rh 4d": 67, "Bi 6p": 16, "Bi 6s": 3, "the rest": 13}, "states_at_the_fermi_level_per_eV_per_atom_of_its_element": {"Rh 4d": 0.53, "Bi 6s": 0.068, "Bi 6p": 0.39}}, "structure": {"cell": {"a": 4.49, "c": 5.499}, "sites": [["Mg", "2d", "1/3", "2/3", 0.1492], ["Rh", "1a", 0, 0, 0], ["Rh", "2d", "1/3", "2/3", 0.6648], ["Bi", "1b", 0, 0, 0.5]], "relaxed_in": "r²SCAN", "starting_structure": "a calculated one from the Alexandria database"}, "ground_state": {"method": "r²SCAN", "program": "our DFT code", "energy_above_hull_meV_per_atom": 25, "magnetic_order": "none"}, "notes_on_the_results": {"notes": ["Within 1.5 eV of the Fermi level the density of states, per eV and atom and averaged over about 0.1 eV, is highest (1.40) at the lower end of that range. Within 1.5 eV of the Fermi level it is lowest (0.19) at −0.35 eV."]}, "run_times": {"this_property": ["Our DFT code, r²SCAN single point with density of states (6 atoms, 567 k-points, 3,468-point k-mesh for the density of states): 12 s on 16 vCPUs (AMD EPYC)."]}}